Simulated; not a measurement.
{"formula": "CaSe", "space_group": "Fm-3m", "property": "the gap in a hybrid made for molecules, with unscreened exchange at long range", "method": {"name": "a long-range corrected hybrid, starting from the crystal as relaxed in r²SCAN+rVV10", "program": "dft", "settings": {"hybrid": "CAM-B3LYP"}, "run_in": "CAM-B3LYP", "as_run": ["The DFT code calculated the crystal as relaxed in r²SCAN+rVV10, with no atom moved, in CAM-B3LYP, which has 19% exact exchange at short range and 65% at long range, with parameters fitted to molecules."], "in_general": "CAM-B3LYP (Yanai et al., 2004) and LC-ωPBE (Vydrov and Scuseria, 2006) lack a crystal's screening. Spin–orbit coupling and zero-point motion are left out. Allowing for those, in our tests CAM-B3LYP's gaps were 1 to 3 eV too wide in semiconductors and main-group oxides, and LC-ωPBE's 4 to 5, reaching 5 and 7 with partly filled d shells. CAM-B3LYP was within about 1 eV in alkali halides and alkaline-earth fluorides. The DFT code gives the levels and the moments. Our own scripts find the band edges, taking levels between the k-mesh's points from a like hybrid of shorter range."}, "notes": ["The DFT code calculated the crystal as relaxed in r²SCAN+rVV10, with no atom moved, in CAM-B3LYP, which has 19% exact exchange at short range and 65% at long range, with parameters fitted to molecules."], "values": {"band_gap_by_CAM-B3LYP_in_eV": 5.76}, "structure": {"cell": {"a": 5.909}, "sites": [["Ca", "4a", 0, 0, 0], ["Se", "4b", 0.5, 0.5, 0.5]], "relaxed_in": "r²SCAN+rVV10", "starting_structure": "a measured one from the Crystallography Open Database"}, "notes_on_the_results": {"notes": ["Band gap (CAM-B3LYP): 5.76 eV, indirect, from Γ to X. The least direct gap is 6.94 eV, at X. r²SCAN+rVV10's own gap is 2.45 eV, and its least direct gap is 3.41 eV."]}, "run_times": {"this_calculation": ["CAM-B3LYP single point (2 atoms, 6×6×6 k-mesh): 3 s on 16 vCPUs (Intel Xeon)."]}}